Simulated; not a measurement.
{"formula": "BaAsN", "space_group": "C2/m", "property": "plasma frequency and Fermi velocity", "method": {"name": "r²SCAN+rVV10", "program": "The DFT code and BoltzTraP2 26.3.1", "known_error": "In our tests on 28 metals, its plasma frequencies missed the measured ones by 13% in the median and were mostly too high, most of all in the magnets Fe and FeSn, at 1.7 and 2.6 times the measured."}, "notes": ["BoltzTraP2 interpolated the bands from 3124 irreducible k-points. The sums over the Fermi surface are at 300 K, without spin–orbit coupling. The plasma frequency is Drude's, unscreened. All electrons are taken to have one mean free path λ, which isn't calculated. Correlations that make electrons heavier are left out."], "values": {"plasma_frequency_eV": 1.59, "rms_fermi_velocity_1e5_m_per_s": 2.47, "resistivity_times_mean_free_path_1e-16_ohm_m2": 51.8, "lowest_plasma_frequency_eV": 1.53, "highest_plasma_frequency_eV": 1.65, "resistivity_times_mean_free_path_along_best_axis_1e-16_ohm_m2": 50.5, "resistivity_times_mean_free_path_along_worst_axis_1e-16_ohm_m2": 52.5}, "structure": {"cell": {"a": 9.622, "b": 7.631, "c": 4.899, "beta": 118.39}, "sites": [["Ba", "4i", 0.2354, 0, 0.7226], ["As", "4g", 0, 0.1599, 0], ["N", "4i", 0.4541, 0, 0.3751]], "relaxed_in": "r²SCAN+rVV10", "starting_structure": "a calculated one from the Alexandria database"}, "ground_state": {"method": "r²SCAN+rVV10", "program": "dft", "energy_above_hull_meV_per_atom": 50, "magnetic_order": "none"}, "notes_on_the_results": {"notes": ["The plasma frequency is 1.65 eV at 5° from the normal to the bc plane, 1.59 along b and 1.53 at 5° from c, with a root mean square of 1.59. On their own k-mesh, these sums have 0.42 states per eV and atom at the Fermi level.", "The resistivity times λ is 50.5 × 10⁻¹⁶ Ω m² at 2° from the normal to the ab plane and 52.5 across that direction, with a harmonic mean of 51.8."]}, "run_times": {"this_property": ["r²SCAN+rVV10 single point with band energies, 7 runs (6 atoms, 288 k-points): from 7 s (bands at 143 k-points) to 29 s (bands at 3,124 k-points) on 16 vCPUs (Intel Xeon), summing to 97 s.", "BoltzTraP2, band interpolation and Boltzmann transport, 4 runs (6 atoms, 3 bands): from 3 s (143 irreducible k-points) to 51 s (3,124 irreducible k-points) on 4 vCPUs (Intel Xeon), summing to 65 s.", "Together these used 30 vCPU-minutes."]}}